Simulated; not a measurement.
{"material": "amorphous Ti₈₃Pb₁₇ oxide", "family": "optical oxide films and glasses", "design": {"base": "Ti", "second": "Pb", "second_percent": 17, "third": null, "third_percent": 0, "fourth": null, "fourth_percent": 0}, "nominal_atomic_percent": {"O": 64.66, "Pb": 6.01, "Ti": 29.33}, "method": "One cell of this glass, which learned potentials quenched from the melt and DFT then relaxed. One cell's values scatter about the glass's. Springs kept the hot anions from pairing. So fast a quench leaves more disorder than a real glass has, and the composition may really crystallise or unmix. VASP then calculated the cells in r²SCAN+rVV10 at one k-point, without spin. A cell counts as relaxed if no force is over 0.15 eV/Å. A learned potential proposes how the ions follow a strain or a field, and directions in which it slides are pinned. That can leave one cell's modulus a fifth too high. The moduli are Voigt's averages, an upper bound. Neighbours are counted within 1.32 times the cation's usual distance to its three nearest anions, and their means are over the cations. The mean bond length averages each kind of bond's median. The formation energy is from the elements' crystals and molecules, whose runs had their own cutoff and k-meshes, with no correction. The electrons' responses are plain r²SCAN's. The spectrum is of independent electrons on a finer mesh, with the empty bands raised by HSE06's shift. Tauc's line is fitted where α is 30,000 to 200,000 per cm, and no gap is given where it ends well below the cells' lowest transitions. The index is at 633 nm, from ε∞ in a finite field, with that spectrum's dispersion.", "check_against_measurements": {"summary": "Against measurements on dense films and bulk glasses of oxides and oxynitrides, this method's mean error, and its root-mean-square error in a change, were: density 1% low and 5% (45 cases); Young's modulus 18% low and 21% (29 cases); index 1% high and 3% (34 cases); dielectric constant κ 3% low and 37% (76 cases); Tauc gap 13% low and 23% (31 cases, and 1 with no value). Over amorphous materials of all sorts, they were 1% high and 2% for 50 bond lengths, and 1% high and 13% for 53 coordination numbers. No formation energy or thermal conductivity was compared.", "properties": {"density": {"bar": "met", "least_change_taken_as_resolved": "12%"}, "Young's modulus": {"bar": "missed, with an error in a change of 21% (23% among films), against a bar of 11% and 64% for predicting no change", "least_change_taken_as_resolved": "26%"}, "refractive index": {"bar": "missed, with an error in a change of 4.1% among films, against a bar of 3.5% and 19% for predicting no change", "least_change_taken_as_resolved": "7%"}, "dielectric constant κ": {"bar": "missed, with an error in a change of 37% (45% among films), against a bar of 15% and 90% for predicting no change", "least_change_taken_as_resolved": "57%"}, "Tauc gap": {"bar": "missed, with an error in a change of 23%, against a bar of 9% and 39% for predicting no change", "least_change_taken_as_resolved": "26%"}, "mean bond length": {"bar": "missed, with an error in a change of 2.7% among films, against a bar of 2% and 22% for predicting no change", "least_change_taken_as_resolved": "4%"}, "mean coordination number": {"bar": "missed, with an error in a change of 13% (15% among films), against a bar of 10% and 69% for predicting no change", "least_change_taken_as_resolved": "17%"}}}, "atoms_in_the_cell": {"O": 64, "Pb": 6, "Ti": 29}, "density_g_per_cm3": 4.893, "youngs_modulus_gpa": 95.938, "mean_coordination": 5.886, "mean_bond_length_angstrom": 2.094, "formation_energy_ev_per_atom": -3.071, "static_dielectric_constant": 27.821, "refractive_index": 2.394, "tauc_gap_ev": 3.833, "bulk_modulus_gpa": 91.665, "shear_modulus_gpa": 36.188, "electronic_dielectric_constant": 5.378, "hse06_gap_between_levels_at_gamma_ev": 3.67, "failures": [], "structure_from_the_learned_potential": {"cubic_cell_side_angstrom": 10.746, "positions_angstrom": {"O": [[5.636, 1.384, 5.119], [10.27, 1.368, 3.744], [4.162, 3.69, 5.583], [4.501, 9.795, 4.143], [9.55, 3.371, 2.222], [10.373, 4.913, 10.469], [9.516, 7.943, 3.455], [2.722, 7.167, 8.077], [0.089, 9.533, 7.747], [10.547, 2.847, 7.915], [6.506, 6.196, 7.077], [6.162, 10.003, 2.393], [7.594, 1.931, 3.34], [4.359, 7.64, 2.982], [4.477, 5.853, 1.047], [5.666, 8.803, 8.541], [4.654, 8.377, 6.158], [8.002, 5.039, 1.208], [1.965, 4.349, 6.842], [2.047, 6.688, 0.749], [5.494, 3.829, 10.257], [0.56, 7.394, 9.405], [3.069, 9.708, 9.636], [9.477, 7.495, 0.704], [8.933, 0.275, 1.709], [3.231, 9.7, 1.579], [8.443, 5.446, 3.692], [10.737, 5.851, 2.289], [5.416, 1.442, 1.819], [8.084, 1.442, 8.63], [1.171, 0.965, 5.835], [5.984, 4.112, 2.325], [6.881, 4.119, 4.862], [1.018, 0.328, 1.942], [7.594, 2.297, 0.429], [2.337, 1.521, 10.646], [2.416, 9.516, 7.083], [8.57, 4.701, 6.88], [10.382, 2.245, 10.732], [0.557, 5.342, 4.691], [9.306, 6.942, 5.719], [6.909, 7.528, 4.897], [1.385, 3.062, 4.727], [8.556, 1.877, 5.938], [6.976, 7.487, 2.184], [0.657, 9.833, 10.255], [8.777, 6.868, 8.622], [6.393, 3.058, 7.583], [2.074, 4.089, 9.834], [7.81, 9.002, 6.935], [7.514, 10.001, 4.388], [7.037, 10.164, 10.683], [5.284, 1.227, 9.613], [9.827, 10.053, 5.304], [3.357, 1.411, 3.439], [1.836, 7.606, 3.17], [3.214, 6.265, 5.37], [6.518, 6.308, 9.968], [1.76, 10.086, 4.22], [1.222, 2.726, 2.306], [8.178, 3.975, 9.319], [2.223, 1.973, 8.062], [2.537, 4.844, 3.055], [1.073, 7.933, 5.64]], "Pb": [[4.323, 0.074, 7.9], [8.953, 9.233, 9.359], [5.32, 8.588, 0.011], [3.725, 2.938, 1.379], [10.639, 5.996, 7.444], [3.624, 4.928, 8.451]], "Ti": [[1.245, 2.592, 9.6], [5.115, 0.691, 3.478], [8.609, 2.721, 7.558], [0.297, 7.062, 4.11], [8.662, 6.803, 2.191], [7.59, 3.82, 2.982], [0.458, 4.198, 3.081], [3.001, 9.126, 3.238], [8.626, 0.843, 4.442], [2.063, 10.528, 0.371], [2.958, 7.766, 6.423], [1.547, 8.88, 8.808], [7.568, 5.648, 8.578], [2.665, 4.607, 5.07], [6.069, 5.119, 0.623], [0.792, 9.888, 6.061], [1.551, 1.276, 3.819], [7.837, 5.762, 5.479], [7.136, 0.565, 1.254], [5.998, 8.496, 3.457], [1.2, 2.615, 6.726], [6.562, 2.361, 9.515], [0.263, 6.526, 0.264], [10.309, 1.432, 1.789], [5.811, 3.011, 5.84], [6.198, 8.06, 7.028], [8.542, 8.726, 5.282], [9.104, 3.693, 0.231], [3.095, 6.369, 2.155]]}}, "structure_relaxed_by_dft": {"cubic_cell_side_angstrom": 10.745, "positions_angstrom": {"O": [[5.648, 1.38, 5.136], [10.27, 1.369, 3.747], [4.166, 3.689, 5.589], [4.516, 9.805, 4.128], [9.536, 3.37, 2.223], [10.366, 4.923, 10.457], [9.507, 7.934, 3.453], [2.718, 7.166, 8.068], [0.098, 9.547, 7.756], [10.553, 2.86, 7.908], [6.51, 6.209, 7.079], [6.171, 10.014, 2.384], [7.575, 1.925, 3.348], [4.36, 7.64, 2.999], [4.468, 5.859, 1.046], [5.66, 8.819, 8.519], [4.648, 8.36, 6.127], [8.0, 5.049, 1.206], [1.965, 4.353, 6.852], [2.041, 6.709, 0.763], [5.487, 3.83, 10.263], [0.572, 7.386, 9.399], [3.064, 9.718, 9.627], [9.479, 7.494, 0.705], [8.93, 0.289, 1.724], [3.238, 9.677, 1.565], [8.434, 5.445, 3.691], [10.727, 5.856, 2.304], [5.416, 1.441, 1.802], [8.097, 1.454, 8.639], [1.168, 0.96, 5.838], [5.979, 4.109, 2.321], [6.886, 4.104, 4.865], [1.035, 0.337, 1.956], [7.602, 2.308, 0.422], [2.337, 1.513, 10.647], [2.423, 9.515, 7.074], [8.551, 4.689, 6.879], [10.386, 2.259, 10.741], [0.532, 5.324, 4.697], [9.304, 6.919, 5.709], [6.911, 7.515, 4.895], [1.405, 3.054, 4.734], [8.569, 1.863, 5.935], [6.965, 7.491, 2.18], [0.652, 9.813, 10.269], [8.781, 6.875, 8.633], [6.397, 3.05, 7.588], [2.088, 4.079, 9.872], [7.834, 8.975, 6.931], [7.505, 9.981, 4.384], [7.041, 10.154, 10.679], [5.285, 1.226, 9.609], [9.829, 10.037, 5.292], [3.367, 1.401, 3.448], [1.839, 7.611, 3.184], [3.185, 6.269, 5.351], [6.502, 6.313, 9.963], [1.769, 10.079, 4.233], [1.216, 2.731, 2.319], [8.182, 3.981, 9.311], [2.236, 1.974, 8.067], [2.528, 4.85, 3.064], [1.055, 7.929, 5.644]], "Pb": [[4.324, 0.093, 7.874], [8.94, 9.262, 9.315], [5.311, 8.593, 0.01], [3.714, 2.942, 1.366], [10.656, 5.975, 7.444], [3.632, 4.96, 8.486]], "Ti": [[1.252, 2.589, 9.607], [5.134, 0.708, 3.471], [8.621, 2.722, 7.551], [0.289, 7.052, 4.093], [8.647, 6.795, 2.176], [7.585, 3.817, 2.986], [0.444, 4.192, 3.099], [3.01, 9.13, 3.237], [8.627, 0.831, 4.433], [2.056, 10.517, 0.377], [2.951, 7.766, 6.407], [1.55, 8.877, 8.809], [7.566, 5.663, 8.589], [2.663, 4.598, 5.078], [6.062, 5.13, 0.628], [0.798, 9.877, 6.058], [1.554, 1.263, 3.828], [7.826, 5.751, 5.479], [7.136, 0.568, 1.243], [6.004, 8.514, 3.468], [1.209, 2.606, 6.731], [6.551, 2.374, 9.506], [0.261, 6.531, 0.262], [10.311, 1.437, 1.786], [5.808, 3.006, 5.848], [6.198, 8.068, 7.014], [8.552, 8.707, 5.264], [9.097, 3.697, 0.224], [3.094, 6.375, 2.168]]}}, "run_times": ["melt and quench on the learned potential PET-MAD-S 1.6 (with VASP's single points, to correct its pressure), 6 runs (99 atoms): 4,082 to 7,144 s each on 4 vCPUs (AMD EPYC, Intel Xeon).", "r²SCAN+rVV10 relaxation in VASP, 6 runs (99 atoms): 541 to 7,651 s each on 16 vCPUs (AMD EPYC).", "r²SCAN response to a field in VASP, 4 runs (99 atoms): 2,038 to 3,002 s each on 16 vCPUs (AMD EPYC).", "r²SCAN response to a field in VASP (again, by damped steps, as the Born charges had missed their sum rule), 4 runs (99 atoms): 1,767 to 4,210 s each on 16 vCPUs (AMD EPYC, Intel Xeon).", "r²SCAN+rVV10 force constants in VASP, 4 runs (99 atoms): 1,128 to 1,535 s each on 16 vCPUs (AMD EPYC, Intel Xeon).", "r²SCAN+rVV10 elastic constants in VASP, 6 runs (99 atoms): 1,515 to 3,275 s each on 16 vCPUs (AMD EPYC, Intel Xeon).", "HSE06 levels in VASP, 4 runs (99 atoms): 213 to 638 s each on 16 vCPUs (AMD EPYC, Intel Xeon).", "r²SCAN optical spectrum in VASP, 4 runs (99 atoms): 622 to 1,016 s each on 16 vCPUs (AMD EPYC, Intel Xeon)."]}